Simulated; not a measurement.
{"formula": "RbCeNiSe3", "space_group": "Cmcm", "property": "magnetic ground state among collinear orders", "method": {"name": "r²SCAN+rVV10", "program": "dft", "known_error": "On compounds of Ce, Yb and the actinides in our tests, it told rightly whether a magnet has a net moment or is an antiferromagnet in 29 of 41, and gave moments to 30 of 43 that have no magnetic order. Its competing phases and elements may have used any of our builds. Put on one zero, their energies agreed within 0.13 meV per atom in nine of ten, but about one magnetic run in fifty ended in another state."}, "notes": ["The moments are spins alone, and a site's is that within a sphere whose radius is about 0.4 of its atom's shortest bond.", "A label such as Se2 counts that element's sites, in the structure's order.", "r²SCAN leaves the 4f electron of trivalent Ce at the Fermi level, which can make an insulator a metal. A partly filled 4f shell has several states in r²SCAN, and a calculation can end in one that is up to 0.1 eV per atom above the lowest.", "r²SCAN's large moments can open a gap in a chalcogenide or pnictide of Fe, Co or Ni that is really a metal, as FeSe is, though a real gap may also be over twice as wide.", "The moment on Ce is the spin alone, without the orbital moment, which opposes the spin and is usually larger."], "caution": "Some of these results are doubtful; see the notes after them.", "structure": {"cell": {"a": 4.134, "b": 14.727, "c": 10.901}, "sites": [["Rb", "4c", 0, 0.2597, 0.25], ["Ce", "4a", 0, 0, 0], ["Ni", "4c", 0, 0.5361, 0.25], ["Se", "4c", 0, 0.9449, 0.25], ["Se", "8f", 0, 0.3739, 0.5663]], "relaxed_in": "r²SCAN+rVV10", "starting_structure": "a calculated one from the Alexandria database"}, "values": {"magnetic_order": "antiferromagnetic", "kind_of_order_is_decided_in_this_method": true, "net_moment_μB_per_formula_unit": 0.0, "site_moments_μB": {"Ce": [0.39, -0.39], "Ni": [1.0, -1.0], "Se2": [0.04, -0.04]}, "list_of_orders": [{"order": "spins opposed in none of the Ni–Ni pairs at 4.17 Å, none at 5.56 Å, all of the Ce–Ni pairs at 3.47 Å and none at 7.30 Å", "energy_meV_per_magnetic_atom": -0.4}, {"order": "parallel spins", "energy_meV_per_magnetic_atom": 0}, {"order": "the ground state's order (spins opposed in all of the Ni–Ni pairs at 4.17 Å, all at 5.56 Å, half of the Ce–Ni pairs at 3.47 Å and none at 7.30 Å)", "energy_meV_per_magnetic_atom": 2.4}]}, "ground_state": {"method": "r²SCAN+rVV10", "program": "dft", "energy_above_hull_meV_per_atom": 53}, "notes_on_the_results": {"notes": ["By their coarse meshes of k-points, the list's energies can be several meV off.", "Spins are opposed in all of the Ni–Ni pairs at 4.13 Å and in all at 5.55 Å. The spins form alternating (112) layers, 3.2 Å apart.", "This is the lowest state found from 11 collinear starts. The list's distances and energies, per Ni, are from rougher runs with fewer k-points, on the structure relaxed from parallel spins. With the two compared states relaxed and with the full k-points, this state lies 4.3 meV per Ni below parallel spins. The order that is lowest in the list ends 3.8 meV per Ni above this one. The list leaves out further states, from +2.7 up.", "In its magnetic order, a distortion strains the crystal by up to 0.4% and shifts atoms by up to 0.08 Å, which is averaged out in the structure that is given."]}}